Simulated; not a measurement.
{"formula": "KSr2LaTe4", "space_group": "P2/m", "property": "effective masses", "method": {"name": "r²SCAN+rVV10 without spin–orbit coupling or phonons, as the bare bands' conductivity masses, averaged over each edge's carriers at 300 K", "program": "The DFT code and BoltzTraP2 26.3.1", "known_error": "In our tests against HSE06 with spin–orbit coupling, r²SCAN's mean masses were 8% off for the electrons of 12 semiconductors and 13% off for the holes of nine, which were mostly too light."}, "notes": ["A carrier's mass is the harmonic mean over directions.", "The distance to the next band is the least at one k-point, among the states within 0.1 eV of the edge.", "Spin–orbit coupling on its heavy atoms can change the masses markedly.", "The remaining notes are on the crystal's structure and ground state.", "The gap in r²SCAN+rVV10 is typically 20 to 30% too narrow, by our tests.", "With spin–orbit coupling a gap in r²SCAN+rVV10 is usually too narrow, so it needn't be nearer the real one than the gap without."], "structure": {"cell": {"a": 8.097, "b": 4.718, "c": 8.2, "beta": 108.72}, "sites": [["K", "1a", 0, 0, 0], ["Sr", "1e", 0.5, 0.5, 0], ["Sr", "1g", 0.5, 0, 0.5], ["La", "1f", 0, 0.5, 0.5], ["Te", "2m", 0.2447, 0, 0.7392], ["Te", "2n", 0.2529, 0.5, 0.2653]], "relaxed_in": "r²SCAN+rVV10", "starting_structure": "a calculated one from the Alexandria database"}, "values": {"electron_mass_mₑ": 0.48, "electron_masses_by_direction_mₑ": {"along b": 0.33, "along [101]": 0.34, "along [10−1]": 4.1}, "electron_density_of_states_mass_mₑ": 0.72, "effective_density_of_conduction_states_at_300_K_per_cm3": 1.5e+19, "conduction_bottom_at": "Γ", "distance_to_the_next_conduction_band_eV": 1.03, "hole_mass_mₑ": 0.83, "hole_masses_by_direction_mₑ": {"along b": 0.69, "at 8° from [101]": 0.74, "at 7° from [10−1]": 1.2}, "hole_density_of_states_mass_mₑ": 1.1, "effective_density_of_valence_states_at_300_K_per_cm3": 3.1e+19, "valence_top_at": "Γ", "distance_to_the_next_valence_band_eV": 0.0}, "ground_state": {"method": "r²SCAN+rVV10", "program": "dft", "energy_above_hull_meV_per_atom": 44, "magnetic_order": "none"}, "run_times": {"this_property": ["r²SCAN+rVV10 single point with band energies, 6 runs (8 atoms, 32 k-points): from 8 s (bands at 56 k-points) to 31 s (bands at 234 k-points) on 16 vCPUs (Intel Xeon), summing to 2.0 min.", "BoltzTraP2, band interpolation and Boltzmann transport (8 atoms, 5 bands, 721 irreducible k-points): 24 s on 4 vCPUs (Intel Xeon).", "Together these used 34 vCPU-minutes."]}}